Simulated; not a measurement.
{"formula": "Y6FeSi2S14", "space_group": "P3", "property": "band gap", "method": {"name": "HSE06, without phonons or spin–orbit coupling", "program": "dft", "known_error": "In our tests on 44 magnetic insulators of 3d metals, HSE06 missed the measured gap, mostly an edge of absorption, by 0.7 eV on average, and was usually too wide."}, "notes": ["Whether the gap is direct is judged in the zone of the magnetic cell, which is twice as large as the crystal's primitive cell and folds its bands.", "HSE06 can open a false gap in a magnetic chalcogenide, pnictide or intermetallic compound of V, Cr, Fe, Co or Ni that is really a metal, or make a real gap far too wide: in one of our tests three times the measured one.", "Excitations within a partly filled d shell can absorb light far below this gap.", "The remaining notes are on the crystal's structure and ground state.", "r²SCAN can choose the wrong magnetic order, or give one to a crystal that really has none."], "caution": "The crystal's structure or ground state is in some doubt; see the notes after the results.", "values": {"band_gap_eV": 2.8, "gap_type": "indirect, but nearly direct", "least_direct_gap_eV": 2.82}, "structure": {"cell": {"a": 9.82, "c": 5.695}, "sites": [["Y", "3d", 0.1311, 0.358, 0], ["Y", "3d", 0.356, 0.2253, 0.4982], ["Fe", "1a", 0, 0, 0.7859], ["Si", "1b", "1/3", "2/3", 0.4159], ["Si", "1c", "2/3", "1/3", 0.9094], ["S", "1b", "1/3", "2/3", 0.7841], ["S", "1c", "2/3", "1/3", 0.278], ["S", "3d", 0.0927, 0.2463, 0.5449], ["S", "3d", 0.1057, 0.5832, 0.2678], ["S", "3d", 0.2478, 0.1568, 0.0244], ["S", "3d", 0.5233, 0.1057, 0.7617]], "relaxed_in": "r²SCAN", "starting_structure": "a calculated one from the Materials Project"}, "ground_state": {"method": "r²SCAN", "program": "dft", "energy_above_hull_meV_per_atom": 0, "band_gap_eV": 0.98, "magnetic_order": "antiferromagnetic", "kind_of_order_is_decided_in_this_method": false}, "notes_on_the_results": {"notes": ["The remaining notes are on the crystal's structure and ground state.", "The magnetic order is undecided, since the lowest states are too close to rank with confidence.", "A distortion to a lower symmetry strains the crystal by up to 0.4% and shifts atoms by up to 0.04 Å, which is averaged out in the structure that is given."]}, "run_times": {"this_property": ["HSE06 single point with band energies (46 atoms, 8 k-points, bands at 4 k-points, spin-polarised): 4.2 min on 32 vCPUs (AMD EPYC)."]}}